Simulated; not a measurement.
{"formula": "MgSO4·11H2O", "space_group": "P-1", "property": "refractive index and optical absorption", "method": {"name": "r²SCAN+rVV10 by independent particles, moved to HSE06's gap, without excitons, local fields, phonons or spin–orbit coupling", "program": "dft", "known_error": "In our tests on three crystals of molecules or rare-gas atoms the refractive index was 6 to 9% too high, partly because their relaxed cells are denser than the measured ones."}, "notes": ["The onsets rest on HSE06's gap, which is too narrow in such crystals, and leave out excitons, which lower a real edge and so take back much of that error, or reverse it. In our two tests, that gap lay 0.3 and 0.4 eV above the measured edge of absorption.", "The remaining notes are on the crystal's structure and ground state.", "In a crystal of molecules, the gap in r²SCAN+rVV10 was typically 35 to 45% narrower than by G₀W₀ in our tests."], "values": {"refractive_index_at_long_wavelengths": 1.44, "electronic_permittivity": 2.07, "refractive_index_at_589_nm": 1.45, "refractive_index_at_589_nm_by_polarisation": {"at 38° from b": 1.43, "at 3° from a": 1.45, "at 23° from c": 1.45}, "birefringence_at_long_wavelengths": 0.023, "birefringence_at_589_nm": 0.023, "abbe_number": 87, "onset_of_direct_absorption_at_1_per_μm_eV": 7.64, "onset_above_band_gap_eV": 0.54, "onset_of_direct_absorption_at_10_per_μm_eV": 9.05, "direct_absorption_at_589_nm_per_μm": 0, "efficiency_of_an_ideal_solar_cell_0.5_μm_thick_by_direct_absorption_percent": 0.0}, "structure": {"cell": {"a": 6.698, "b": 6.621, "c": 17.23, "alpha": 88.94, "beta": 89.66, "gamma": 62.07}, "sites": [["Mg", "1a", 0, 0, 0], ["Mg", "1b", 0, 0, 0.5], ["H", "2i", 0.0311, 0.5898, 0.2162], ["H", "2i", 0.0401, 0.0389, 0.6566], ["H", "2i", 0.0666, 0.7432, 0.7404], ["H", "2i", 0.0811, 0.91, 0.8426], ["H", "2i", 0.1224, 0.5833, 0.5708], ["H", "2i", 0.1299, 0.1909, 0.6124], ["H", "2i", 0.141, 0.2801, 0.4251], ["H", "2i", 0.1641, 0.0326, 0.2606], ["H", "2i", 0.2057, 0.6664, 0.1021], ["H", "2i", 0.2204, 0.2563, 0.974], ["H", "2i", 0.2381, 0.5659, 0.9209], ["H", "2i", 0.2639, 0.5874, 0.2318], ["H", "2i", 0.286, 0.1455, 0.0576], ["H", "2i", 0.283, 0.4001, 0.8541], ["H", "2i", 0.3044, 0.8735, 0.8841], ["H", "2i", 0.3401, 0.2992, 0.1582], ["H", "2i", 0.4065, 0.6855, 0.0633], ["H", "2i", 0.4015, 0.3806, 0.357], ["H", "2i", 0.4383, 0.8101, 0.5398], ["H", "2i", 0.4298, 0.1362, 0.3427], ["H", "2i", 0.4479, 0.7722, 0.4504], ["H", "2i", 0.4645, 0.0419, 0.1808], ["S", "2i", 0.4044, 0.3149, 0.7001], ["O", "2i", 0.001, 0.0909, 0.254], ["O", "2i", 0.0071, 0.2772, 0.4472], ["O", "2i", 0.0337, 0.1181, 0.6075], ["O", "2i", 0.1551, 0.8813, 0.8938], ["O", "2i", 0.1727, 0.5646, 0.1917], ["O", "2i", 0.1865, 0.1674, 0.0132], ["O", "2i", 0.208, 0.4339, 0.7528], ["O", "2i", 0.2513, 0.7134, 0.0536], ["O", "2i", 0.3089, 0.4029, 0.9098], ["O", "2i", 0.3235, 0.3158, 0.6204], ["O", "2i", 0.3446, 0.826, 0.4941], ["O", "2i", 0.3862, 0.2546, 0.3818], ["O", "2i", 0.441, 0.147, 0.1369], ["O", "2i", 0.4535, 0.5705, 0.2987], ["O", "2i", 0.4616, 0.9264, 0.272]], "relaxed_in": "r²SCAN+rVV10", "starting_structure": "a calculated one from the Materials Project"}, "ground_state": {"method": "r²SCAN+rVV10", "program": "dft", "energy_above_hull_meV_per_atom": 2, "magnetic_order": "none"}, "notes_on_the_results": {"notes": ["Every transition is moved up by 1.35 eV, which makes the least direct gap 7.15 eV, as in HSE06. The band gap in HSE06 is 7.10 eV, and without phonons nothing is absorbed between the two.", "The transition across r²SCAN+rVV10's least direct gap, at Γ, is weak: its Kane energy 2|p|²/m is 0.02 eV, as a mean over polarisations. That is summed over the 2 transitions within about 0.03 eV of the lowest. The first transition at that point whose mean Kane energy is 1 eV or more lies 1.58 eV higher.", "Direct absorption that is under 1 per μm, but can still matter in a thick piece, begins at the least direct gap of 7.15 eV.", "Some polarisation reaches 1 per μm at 7.50 eV, and at 7.81 eV all of them do, a spread of 0.31 eV. The first polarisation lies at 46° from c and the last at 45° from b, 81° apart.", "Up to 14 eV, the mean ε₂, smoothed by 0.1 eV, has a peak of 1.7 at 11.3 eV."]}, "run_times": {"this_property": ["HSE06 single point with band energies (78 atoms, 9 k-points, bands at 7 k-points): 38 s on 16 vCPUs (Intel Xeon).", "r²SCAN+rVV10 single point with independent-particle optics (78 atoms, 32 k-points, 16-point k-mesh for the optics, 312 bands, k·p interpolation between the k-points): 92 s on 16 vCPUs (Intel Xeon).", "r²SCAN+rVV10 single point with independent-particle optics (78 atoms, 32 k-points, 1 k-point for the optics, 129 empty bands): 60 s on 16 vCPUs (Intel Xeon).", "Together these used 51 vCPU-minutes."]}}